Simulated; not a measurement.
{"material": "amorphous Hf₄₀Si₃₆Al₂₄ oxynitride with 45% N", "family": "amorphous high-κ oxides", "design": {"base": "Al", "second": "Si", "second_percent": 36, "third": "Hf", "third_percent": 40, "fourth": null, "fourth_percent": 0, "nitrogen": 45}, "nominal_atomic_percent": {"Al": 9.47, "Hf": 15.78, "N": 27.25, "O": 33.3, "Si": 14.2}, "method": "One cell of this glass, which learned potentials quenched from the melt and DFT then relaxed. One cell's values scatter about the glass's. Springs kept the hot anions from pairing. So fast a quench leaves more disorder than a real glass has, and the composition may really crystallise or unmix. VASP then calculated the cells in r²SCAN+rVV10 at one k-point, without spin. A cell counts as relaxed if no force is over 0.15 eV/Å. A learned potential proposes how the ions follow a strain or a field, and directions in which it slides are pinned. That can leave one cell's modulus a fifth too high. The moduli are Voigt's averages, an upper bound. Neighbours are counted within 1.32 times the cation's usual distance to its three nearest anions, and their means are over the cations. The mean bond length averages each kind of bond's median. The formation energy is from the elements' crystals and molecules, whose runs had their own cutoff and k-meshes, with no correction. The electrons' responses are plain r²SCAN's. The spectrum is of independent electrons on a finer mesh, with the empty bands raised by HSE06's shift. Tauc's line is fitted where α is 30,000 to 200,000 per cm, and no gap is given where it ends well below the cells' lowest transitions. The index is at 633 nm, from ε∞ in a finite field, with that spectrum's dispersion.", "check_against_measurements": {"summary": "Against measurements on dense films and bulk glasses of oxides and oxynitrides, this method's mean error, and its root-mean-square error in a change, were: density 1% low and 5% (45 cases); Young's modulus 18% low and 21% (29 cases); index 1% high and 3% (34 cases); dielectric constant κ 3% low and 37% (76 cases); Tauc gap 13% low and 23% (31 cases, and 1 with no value). Over amorphous materials of all sorts, they were 1% high and 2% for 50 bond lengths, and 1% high and 13% for 53 coordination numbers. No formation energy or thermal conductivity was compared.", "properties": {"density": {"bar": "met", "least_change_taken_as_resolved": "12%"}, "Young's modulus": {"bar": "missed, with an error in a change of 21% (23% among films), against a bar of 11% and 64% for predicting no change", "least_change_taken_as_resolved": "26%"}, "refractive index": {"bar": "missed, with an error in a change of 4.1% among films, against a bar of 3.5% and 19% for predicting no change", "least_change_taken_as_resolved": "7%"}, "dielectric constant κ": {"bar": "missed, with an error in a change of 37% (45% among films), against a bar of 15% and 90% for predicting no change", "least_change_taken_as_resolved": "57%"}, "Tauc gap": {"bar": "missed, with an error in a change of 23%, against a bar of 9% and 39% for predicting no change", "least_change_taken_as_resolved": "26%"}, "mean bond length": {"bar": "missed, with an error in a change of 2.7% among films, against a bar of 2% and 22% for predicting no change", "least_change_taken_as_resolved": "4%"}, "mean coordination number": {"bar": "missed, with an error in a change of 13% (15% among films), against a bar of 10% and 69% for predicting no change", "least_change_taken_as_resolved": "17%"}}}, "atoms_in_the_cell": {"Al": 10, "Hf": 16, "N": 28, "O": 35, "Si": 15}, "density_g_per_cm3": 6.186, "youngs_modulus_gpa": 161.416, "mean_coordination": 4.927, "mean_bond_length_angstrom": 1.951, "formation_energy_ev_per_atom": -2.407, "bulk_modulus_gpa": 121.173, "shear_modulus_gpa": 63.153, "failures": [], "structure_from_the_learned_potential": {"cubic_cell_side_angstrom": 10.687, "positions_angstrom": {"Al": [[5.125, 1.217, 1.722], [0.492, 5.003, 10.013], [5.594, 5.096, 4.66], [2.132, 7.198, 2.938], [0.013, 4.598, 3.964], [5.583, 6.36, 1.533], [2.45, 10.672, 10.478], [2.547, 3.455, 8.088], [7.032, 10.48, 4.193], [7.97, 5.532, 2.567]], "Hf": [[5.629, 2.349, 9.56], [4.63, 8.78, 3.089], [0.685, 1.976, 5.111], [9.238, 7.886, 4.379], [4.07, 0.704, 6.657], [9.836, 2.657, 7.942], [1.775, 9.219, 5.101], [5.344, 9.996, 9.663], [3.128, 6.019, 5.682], [6.35, 8.296, 6.342], [7.605, 0.326, 7.783], [3.111, 7.519, 10.605], [7.544, 9.205, 1.455], [0.648, 10.159, 2.016], [4.958, 5.285, 8.772], [10.444, 8.264, 10.286]], "N": [[1.277, 3.121, 3.364], [0.191, 3.813, 5.893], [3.664, 7.302, 1.867], [7.921, 2.139, 6.723], [10.639, 8.615, 5.721], [8.914, 1.84, 1.39], [9.611, 9.989, 0.8], [6.762, 4.044, 5.526], [0.147, 9.064, 8.425], [2.866, 3.869, 1.623], [2.193, 7.743, 6.904], [8.864, 4.51, 7.549], [4.654, 5.501, 0.139], [3.862, 4.579, 4.392], [6.268, 3.746, 8.343], [0.313, 3.738, 0.688], [7.016, 0.164, 0.09], [6.996, 6.209, 9.034], [7.218, 1.679, 3.79], [1.493, 9.071, 0.511], [9.034, 3.984, 2.729], [1.424, 0.341, 3.958], [3.325, 9.337, 9.372], [3.791, 3.351, 9.55], [8.992, 1.234, 9.202], [5.567, 0.807, 8.222], [6.875, 9.008, 8.304], [1.564, 5.66, 3.693]], "O": [[7.344, 5.784, 0.903], [3.952, 1.706, 2.958], [3.175, 10.006, 2.366], [1.576, 1.239, 1.186], [0.851, 3.815, 8.676], [4.211, 0.601, 0.206], [6.247, 5.469, 3.07], [9.718, 5.807, 4.946], [9.77, 1.654, 4.077], [0.013, 1.019, 6.987], [6.251, 7.861, 2.275], [3.294, 4.932, 7.405], [10.654, 6.375, 7.368], [5.431, 1.598, 5.613], [5.874, 9.114, 4.616], [5.12, 6.498, 5.835], [3.135, 7.828, 4.367], [3.709, 10.47, 4.808], [5.38, 2.878, 0.923], [1.449, 0.741, 9.215], [2.743, 2.199, 6.854], [5.912, 10.426, 2.468], [8.479, 3.916, 10.412], [2.08, 10.347, 6.873], [4.139, 7.157, 8.633], [9.69, 6.08, 10.095], [5.813, 8.208, 10.574], [7.531, 10.181, 5.964], [8.341, 9.546, 3.355], [8.306, 8.135, 10.464], [8.982, 6.946, 2.647], [7.834, 7.337, 5.589], [0.84, 8.446, 3.17], [4.477, 9.224, 6.971], [1.445, 6.503, 10.199]], "Si": [[2.617, 4.31, 3.312], [9.386, 3.431, 1.037], [3.388, 8.444, 7.896], [1.459, 2.856, 1.618], [8.646, 2.225, 3.071], [6.83, 2.35, 5.301], [0.864, 10.624, 7.957], [4.079, 3.938, 0.485], [9.981, 5.174, 6.462], [7.032, 7.823, 9.469], [8.11, 5.515, 10.142], [0.486, 7.902, 7.149], [8.698, 0.67, 0.108], [7.403, 3.808, 7.096], [3.05, 0.514, 3.49]]}}, "structure_relaxed_by_dft": {"cubic_cell_side_angstrom": 10.649, "positions_angstrom": {"Al": [[5.194, 1.194, 1.684], [0.5, 4.993, 9.972], [5.572, 5.067, 4.64], [2.117, 7.181, 2.928], [0.023, 4.567, 3.954], [5.535, 6.322, 1.513], [2.437, 0.001, 10.459], [2.539, 3.407, 8.061], [6.97, 10.418, 4.173], [7.929, 5.536, 2.54]], "Hf": [[5.712, 2.338, 9.527], [4.604, 8.722, 3.094], [0.733, 1.987, 5.13], [9.23, 7.866, 4.364], [4.067, 0.698, 6.62], [9.796, 2.654, 7.95], [1.768, 9.197, 5.07], [5.288, 9.963, 9.629], [3.081, 5.987, 5.661], [6.323, 8.213, 6.347], [7.596, 0.296, 7.727], [3.13, 7.478, 10.559], [7.527, 9.157, 1.498], [0.645, 10.125, 2.014], [4.915, 5.26, 8.69], [10.401, 8.219, 10.267]], "N": [[1.277, 3.119, 3.344], [0.214, 3.831, 5.88], [3.66, 7.224, 1.875], [7.905, 2.137, 6.691], [10.582, 8.639, 5.718], [8.918, 1.83, 1.408], [9.575, 9.95, 0.788], [6.791, 4.046, 5.465], [0.143, 9.054, 8.426], [2.865, 3.858, 1.6], [2.165, 7.715, 6.868], [8.842, 4.513, 7.54], [4.622, 5.487, 0.101], [3.85, 4.539, 4.391], [6.244, 3.749, 8.275], [0.316, 3.726, 0.673], [6.924, 0.238, 0.184], [6.961, 6.191, 8.964], [7.191, 1.659, 3.76], [1.482, 9.017, 0.521], [9.01, 3.986, 2.725], [1.447, 0.371, 3.947], [3.282, 9.328, 9.324], [3.816, 3.31, 9.486], [8.906, 1.237, 9.184], [5.56, 0.802, 8.193], [6.864, 8.992, 8.294], [1.568, 5.647, 3.699]], "O": [[7.303, 5.743, 0.871], [3.99, 1.678, 2.905], [3.136, 9.932, 2.356], [1.565, 1.229, 1.184], [0.855, 3.796, 8.649], [4.188, 0.591, 0.223], [6.206, 5.439, 3.041], [9.705, 5.812, 4.916], [9.75, 1.68, 4.114], [10.642, 1.02, 6.989], [6.228, 7.812, 2.243], [3.24, 4.9, 7.375], [10.58, 6.391, 7.365], [5.403, 1.63, 5.589], [5.874, 8.984, 4.598], [5.096, 6.436, 5.855], [3.125, 7.792, 4.363], [3.737, 10.411, 4.771], [5.389, 2.878, 0.909], [1.445, 0.783, 9.198], [2.686, 2.182, 6.782], [5.89, 10.352, 2.51], [8.446, 3.876, 10.358], [2.078, 10.31, 6.864], [4.119, 7.147, 8.577], [9.654, 6.054, 10.059], [5.724, 8.16, 10.514], [7.45, 10.139, 5.927], [8.326, 9.523, 3.365], [8.247, 8.101, 10.451], [8.927, 6.972, 2.587], [7.846, 7.309, 5.604], [0.812, 8.421, 3.201], [4.468, 9.209, 6.94], [1.457, 6.48, 10.146]], "Si": [[2.62, 4.301, 3.287], [9.359, 3.424, 1.039], [3.354, 8.436, 7.852], [1.459, 2.849, 1.607], [8.631, 2.216, 3.081], [6.823, 2.345, 5.267], [0.863, 10.601, 7.951], [4.076, 3.911, 0.455], [9.948, 5.181, 6.442], [6.984, 7.787, 9.446], [8.07, 5.482, 10.067], [0.462, 7.908, 7.136], [8.637, 0.67, 0.132], [7.393, 3.812, 7.044], [3.071, 0.512, 3.457]]}}, "run_times": ["melt and quench on the learned potential PET-MAD-S 1.6 (with VASP's single points, to correct its pressure), 6 runs (99 to 104 atoms): 3,444 to 11,661 s each on 4 vCPUs (AMD EPYC, Intel Xeon).", "r²SCAN+rVV10 relaxation in VASP, 6 runs (99 to 104 atoms): 190 to 596 s each on 16 vCPUs (AMD EPYC, Intel Xeon).", "r²SCAN response to a field in VASP, 4 runs (99 to 104 atoms): 1,277 to 1,743 s each on 16 vCPUs (AMD EPYC).", "r²SCAN+rVV10 force constants in VASP, 4 runs (99 to 104 atoms): 533 to 805 s each on 16 vCPUs (AMD EPYC).", "r²SCAN+rVV10 elastic constants in VASP, 6 runs (99 to 104 atoms): 571 to 1,376 s each on 16 vCPUs (AMD EPYC, Intel Xeon).", "HSE06 levels in VASP, 4 runs (99 to 104 atoms): 117 to 164 s each on 16 vCPUs (AMD EPYC, Intel Xeon).", "r²SCAN optical spectrum in VASP, 4 runs (99 to 104 atoms): 472 to 1,000 s each on 16 vCPUs (AMD EPYC, Intel Xeon)."]}